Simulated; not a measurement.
{"formula": "Ba2ScMoO6", "space_group": "P4_2/mnm", "property": "effective masses", "method": {"name": "r²SCAN+U without spin–orbit coupling or phonons, as the bare bands' conductivity masses, averaged over each edge's carriers at 300 K", "program": "The DFT code and BoltzTraP2 26.3.1", "known_error": "We have no test on magnets, whose masses depend strongly on the functional and the U."}, "notes": ["A carrier's mass is the harmonic mean over directions.", "The distance to the next band is the least at one k-point, among the states within 0.1 eV of the edge.", "A density-of-states mass is that of one band with both spins which would hold as many carriers.", "The moments are held in their order, which a real crystal may have lost at 300 K. Another order, even of nearly the same energy, can halve or double a heavy mass.", "The calculated cell is nearly 2 copies of a smaller one. That folds the bands, so the next band can be the same one, brought from another wavevector.", "These masses can depend strongly on the U, and with the same U two codes differed by a quarter in one of our tests. Real carriers in such a crystal may hop as small polarons, which are left out.", "The remaining notes are on the crystal's structure and ground state.", "The gap in r²SCAN+U may be too narrow, but a U on Mo or W can also open a gap in a crystal that is really a metal.", "r²SCAN+U can choose the wrong magnetic order, or give one to a crystal that really has none.", "A U can give moments to a compound with one d electron that really has none, as it does the metal SrVO₃, and VO₂, whose ions really pair."], "structure": {"cell": {"a": 5.781, "c": 8.243}, "sites": [["Ba", "4d", 0, 0.5, 0.25], ["Sc", "2a", 0, 0, 0], ["Mo", "2b", 0, 0, 0.5], ["O", "4e", 0, 0, 0.2551], ["O", "4f", 0.254, 0.254, 0], ["O", "4g", 0.2651, 0.7349, 0]], "relaxed_in": "r²SCAN+U (U = 2.7 eV on Mo)", "starting_structure": "a guess, made by putting other elements into a known structure and scaling its cell"}, "values": {"electron_mass_mₑ": 0.82, "electron_masses_by_direction_mₑ": {"in the ab plane": 0.56, "along c": 12}, "electron_density_of_states_mass_mₑ": 0.93, "effective_density_of_conduction_states_at_300_K_per_cm3": 2.2e+19, "distance_to_the_next_conduction_band_of_its_spin_eV": 0.0, "distance_to_the_conduction_bottom_of_the_other_spin_eV": 0.53, "hole_mass_mₑ": 2.9, "hole_masses_by_direction_mₑ": {"in the ab plane": 7.2, "along c": 1.3}, "hole_density_of_states_mass_mₑ": 3.7, "effective_density_of_valence_states_at_300_K_per_cm3": 1.8e+20, "distance_to_the_next_valence_band_of_its_spin_eV": 0.0, "distance_to_the_valence_top_of_the_other_spin_eV": 1.54}, "ground_state": {"method": "r²SCAN+U", "program": "dft", "energy_above_hull_meV_per_atom": 0, "magnetic_order": "ferromagnetic"}, "notes_on_the_results": {"notes": ["Two bands of one spin meet at the valence top, to within 5 meV.", "The remaining notes are on the crystal's structure and ground state.", "The crystal's structure is within 0.1 Å of space group Fm-3m.", "The crystal's relaxation began in space group P2_1/c with 20 atoms in the primitive cell, and ended within 0.03 Å of the higher symmetry of space group P4_2/mnm."]}, "run_times": {"this_property": ["r²SCAN+U single point with band energies, 5 runs (20 atoms, 192 k-points, spin-polarised): from 31 s (bands at 63 k-points) to 2.5 min (bands at 320 k-points) on 16 vCPUs, summing to 7.2 min.", "BoltzTraP2, band interpolation and Boltzmann transport (20 atoms, 4 bands, 578 irreducible k-points): 5 s on 4 vCPUs (AMD EPYC).", "Together these used 1.9 vCPU-hours."]}}